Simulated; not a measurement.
{"formula": "TlCuAlF6", "space_group": "C2", "property": "relaxed structure and formation energy", "method": {"name": "r²SCAN", "program": "our DFT code", "known_error": "On oxides and halides in our tests, it missed measured formation enthalpies by 0.07 eV per atom and volumes by 1% on average. Its competing phases and elements may have used any of our builds. Put on one zero, their energies agreed within 0.13 meV per atom in nine of ten, but about one magnetic run in fifty ended in another state."}, "notes": ["A learned potential took the relaxation's first steps, and DFT finished it. No distortion of lower symmetry was looked for, except any that an order of spins or orbitals brings, so the crystal may be unstable against one.", "The values with spin–orbit coupling rest on a further run, with no atom moved and the spins started along c. All the others leave it out. In our tests on six compounds, our DFT code and VASP differed by 0.01 eV per atom on average in the coupling's effect on the formation energy.", "The hull is built from a list of measured and predicted phases of these elements, in the same method. Most of those were relaxed by a learned potential and then loosely by DFT, which in a few left the potential's cell as it was.", "In our tests the cohesive energies of 22 transition metals missed by 0.4 eV per atom on average, and a compound carries its elements' errors in proportion.", "Without spin–orbit coupling, which lowers free atoms of Tl, Pb, Bi and Po, the cohesive energy is too high.", "A label such as F1 counts that element's sites, in the structure's order.", "The formation energy is relative to hcp Tl, fcc Cu, fcc Al and F₂ molecules.", "Our list of phases has no other structure of this formula, so none was compared.", "r²SCAN can choose the wrong magnetic order, or give one to a crystal that really has none."], "caution": "Some of these results are doubtful; see the notes after them.", "values": {"formation_energy_eV_per_atom": -2.743, "energy_above_hull_meV_per_atom": 43, "cohesive_energy_eV_per_atom": 4.39, "band_gap_eV": 1.13, "gap_is_direct": false, "least_direct_gap_eV": 1.17, "density_g_per_cm3": 4.88, "volume_Å3_per_atom": 15.47, "magnetic_order": "ferromagnetic", "kind_of_order_is_decided_in_this_method": false, "net_moment_μB_per_formula_unit": 1.0, "formation_energy_with_spin_orbit_eV_per_atom": -2.72, "band_gap_with_spin_orbit_eV": 1.13, "dimensions_of_bonding": 3, "is_polar": true, "nearest_neighbours_Å": {"Al–F": 1.79, "Cu–F": 1.9, "Tl–F": 2.76}, "neighbours": {"Tl": "6 F (2 at 2.76, 2 at 2.77 and 2 at 2.83 Å)", "Cu": "6 F (2 at 1.90, 2 at 2.07 and 2 at 2.12 Å) [CuF₆ octahedron, uneven bonds, angles 71 to 101°]", "Al": "6 F (2 at 1.79, 2 at 1.80 and 2 at 1.86 Å) [AlF₆ octahedron, angles 83 to 97°]", "F1": "1 Al at 1.79 Å, 1 Cu at 2.12 Å (Al–F–Cu 101°) and 1 Tl at 2.76 Å", "F2": "1 Al at 1.86 Å, 1 Cu at 1.90 Å (Al–F–Cu 103°) and 1 Tl at 2.83 Å", "F3": "1 Al at 1.80 Å, 1 Cu at 2.07 Å (Al–F–Cu 99°) and 1 Tl at 2.77 Å"}, "shortest_distances_of_other_pairs_Å": {"Cu–Al": 2.95}, "lowest_mixture_of_other_formulas": [{"formula": "TlAlF4", "space_group": "C2/c", "share_of_atoms": 0.667, "formation_energy_eV_per_atom": -3.263, "structure_is_from": "the Materials Project"}, {"formula": "CuF2", "space_group": "P2_1/c", "share_of_atoms": 0.333, "formation_energy_eV_per_atom": -1.833, "structure_is_from": "the Materials Project"}], "energy_above_that_mixture_meV_per_atom": 43}, "structure": {"cell": {"a": 5.094, "b": 9.032, "c": 6.051, "beta": 90.47}, "sites": [["Tl", "2a", 0, 0, 0], ["Cu", "2b", 0, 0.3307, 0.5], ["Al", "2b", 0, 0.666, 0.5], ["F", "4c", 0.136, 0.5215, 0.3334], ["F", "4c", 0.1808, 0.8086, 0.3399], ["F", "4c", 0.2228, 0.1849, 0.3145]], "relaxed_in": "r²SCAN", "before_relaxation": {"source": "a calculated one from the Alexandria database", "space_group": "P312", "cell": {"a": 5.248, "c": 6.051}, "sites": [["Tl", "1a", 0, 0, 0], ["Cu", "1d", "1/3", "2/3", 0.5], ["Al", "1f", "2/3", "1/3", 0.5], ["F", "6l", 0.3951, 0.031, 0.6734]]}}, "notes_on_the_results": {"notes": ["The lowest orders that were compared lie within 1 meV per magnetic atom of each other, so in this method the crystal would order only below about 10 K, if at all, unless other pairs of spins couple more strongly.", "The crystal's relaxation began in space group P312 with 9 atoms in the primitive cell, and didn't keep that symmetry.", "Through its 6 F, Tl shares corners with 6 Cu and 6 Al. Through its 6 F, Cu shares edges with 3 Al, and corners with 6 Tl. Through its 6 F, Al shares edges with 3 Cu, and corners with 6 Tl.", "The magnetic order is undecided, since the lowest states are too close to rank with confidence.", "The starting structure's symmetry leaves electrons in a partly filled degenerate level, so strains that split it were tried too, and led to this state.", "The band gap is indirect, from the zone-boundary point k = (0, 0, 0.5) to a point near k = (0.46, 0, −0.17). Both edges of the gap belong to the minority spin. The least direct gap within one spin lies at a point near k = (0.38, 0.01, −0.16). Here k is in the reciprocal axes of the conventional cell.", "Without a U, the gap in r²SCAN of a compound with moments on an open d shell can be several times too narrow."]}, "run_times": {"relaxation_and_ground_state": ["The learned potential PET-MAD, first guess at the structure, which DFT may not use (9 atoms): 12 s on 4 vCPUs (AMD EPYC).", "Our DFT code, r²SCAN single point, 7 runs (spin-polarised): from 26 s (9 atoms, 81 k-points) to 2.0 min (18 atoms, 75 k-points, light settings) on 4 vCPUs (Intel Xeon), summing to 5.2 min.", "Our DFT code, r²SCAN relaxation, 2 runs (9 atoms, spin-polarised): 51 s (800 k-points, 2 steps) and 89 s (294 k-points, 9 steps) on 16 vCPUs (Intel Xeon).", "Our DFT code, r²SCAN single point, 8 runs (light settings): from 13 s (9 atoms, 150 k-points) to 30 s (18 atoms, 40 k-points, spin-polarised) on 4 vCPUs (Intel Xeon), summing to 2.6 min.", "Our DFT code, r²SCAN single point, 7 runs (spin-polarised): from 10 s (18 atoms, 48 k-points, light settings) to 25 s (36 atoms, 48 k-points, light settings) on 16 vCPUs, summing to 1.9 min.", "Our DFT code, r²SCAN relaxation, 5 runs (spin-polarised): from 29 s (9 atoms, 144 k-points, 10 steps) to 99 s (36 atoms, 45 k-points, 11 steps) on 16 vCPUs (Intel Xeon), summing to 5.0 min.", "Our DFT code, r²SCAN single point with band energies, 3 runs (9 atoms, 240 k-points, spin-polarised): from 11 s (bands at 32 k-points) to 21 s (bands at 117 k-points) on 16 vCPUs (Intel Xeon), summing to 51 s.", "Our DFT code, r²SCAN single point with band energies (9 atoms, 48 k-points, bands at 19 k-points, spin-polarised): 19 s on 4 vCPUs (Intel Xeon).", "Our DFT code, r²SCAN+SOC single point with band energies (9 atoms, 48 k-points, bands at 19 k-points): 24 s on 16 vCPUs (Intel Xeon).", "Together these used 3.3 vCPU-hours."]}}